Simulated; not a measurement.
{"formula": "Ca9O2F14", "space_group": "P-3", "property": "lattice thermal conductivity", "of": {"temperature_K": 600}, "method": {"name": "the phonons' Boltzmann equation with three-phonon, four-phonon and isotope scattering, and wave-like tunnelling between branches, on forces from r²SCAN", "program": "The DFT code, phono3py 4.13 and FourPhonon 1.3, with our own scripts for the force constants", "known_error": "In our tests near 300 K, some in PBEsol, crystals that were too anharmonic for this method or had imaginary modes came out at 0.3 to 4 times the measured value."}, "notes": ["The crystal is taken as perfectly ordered, and any mixing of its elements on one kind of site, as in a solid solution, would usually lower the conductivity, and greatly if their masses differ widely.", "An element's sites are numbered in the order in which the structure lists them.", "Wavevectors q are in the reciprocal axes of the conventional cell.", "The remaining notes are on the crystal's structure and ground state.", "The gap of a halide in r²SCAN is typically 25 to 35% too narrow, by our tests."], "caution": "Some of these results are doubtful; see the notes after them.", "structure": {"cell": {"a": 6.71, "c": 9.316}, "sites": [["Ca", "1a", 0, 0, 0], ["Ca", "2d", "1/3", "2/3", 0.0259], ["Ca", "6g", 0.0464, 0.3489, 0.3385], ["O", "2d", "1/3", "2/3", 0.2572], ["F", "2c", 0, 0, 0.2553], ["F", "6g", 0.043, 0.6878, 0.9088], ["F", "6g", 0.0613, 0.3761, 0.5901]], "relaxed_in": "r²SCAN", "starting_structure": "a calculated one from the Alexandria database"}, "values": {"conductivity_W_per_m_K": null}, "ground_state": {"method": "r²SCAN", "program": "dft", "energy_above_hull_meV_per_atom": 44, "magnetic_order": "none"}, "notes_on_the_results": {"notes": ["The conductivity isn't settled, since at 600 K the calculated widths of its phonons are on average 9.0% of their frequencies, and we trust this perturbation theory only up to 8%. Without four-phonon scattering, whose calculated rates are unsure once they are so high, the mean width would be 6.0%. The fitted force constants give no imaginary phonon.", "The solution itself came to 1.74 W/(m K), as a mean over directions. That and the figures below may be far off, and count as no values. In our tests, crystals that were too anharmonic mostly came out at 0.4 to 0.9 times their measured conductivities, but CuI at 4 times. The force constants were fitted to the forces in 56 randomly displaced supercells, with Born charges found by perturbation theory with r²SCAN.", "By direction, the solution came to 1.73 W/(m K) in the plane of a and b, and 1.75 along c.", "The heat capacity is 2.74 MJ/(m³ K). In displacements as large as classical thermal motion's, the cubic forces are 26% of the harmonic ones. The strongest bonds set that figure, which says little of a loosely held atom. Over all the modes, most of which carry little heat, the phonons' widths are on average 9.0% of their frequencies, and would be 6.0% without four-phonon scattering. Four-phonon collisions make 16% of the scattering of those that carry the heat.", "Half of the heat is carried by phonons below 59 cm⁻¹, and nine tenths below 187, in a spectrum that reaches 567 and whose widest gap runs from 439 to 486. Half is carried by free paths of over 9.2 nm, in modes that hold 0.51% of the heat capacity. Half is carried by phonons that are faster than 3.3 km/s, and half by those that live longer than 1.8 ps. These medians follow whichever modes still carry the heat, so more scattering can raise them.", "By frequency, in steps of 50 cm⁻¹ from zero, the shares of the heat are 33, 43, 10, 4, 3 and 2%, with 4% above 300. By branch, counted from the lowest at each wavevector, the first 6 carry 19, 34, 20, 4, 5 and 1%, and the other 69 together 17%.", "These are the 8 modes with the largest shares of the heat on this mesh of 245 wavevectors, each with its number of equivalent wavevectors, its frequency, speed and lifetime, and their joint share: branch 2 at q = (1/7, 0, 0), ×6, 30 cm⁻¹, 3.6 km/s, 16 ps, 12.2%; branch 3 at q = (1/7, 0, 0), ×6, 53 cm⁻¹, 6.2 km/s, 2.7 ps, 6.1%; branch 3 at q = (0, 0, 1/5), ×2, 44 cm⁻¹, 6.2 km/s, 5.1 ps, 3.5%; branch 3 at q = (1/7, 0, 1/5), ×6, 70 cm⁻¹, 6.2 km/s, 1.8 ps, 3.4%; branch 3 at q = (0, 1/7, 1/5), ×6, 70 cm⁻¹, 6.2 km/s, 1.7 ps, 3.2%; branch 1 at q = (1/7, 0, 0), ×6, 27 cm⁻¹, 3.3 km/s, 4.2 ps, 2.8%; branch 1 at q = (0, 0, 1/5), ×2, 25 cm⁻¹, 3.5 km/s, 11 ps, 2.4%; branch 2 at q = (0, 0, 1/5), ×2, 25 cm⁻¹, 3.5 km/s, 11 ps, 2.4%. The modes nearest Γ also stand for the longer waves that the mesh misses, so their shares, and those of the lowest frequencies, depend on the mesh. The four-phonon rates are sampled at random, so the lifetime and share of a mode that is scattered mostly that way can be far off.", "It would be 11% higher without four-phonon scattering, the same with one isotope of each element, and the same by relaxation times, which treat every collision as resisting the flow. Tunnelling between modes gives 49% of it, or 0.85 W/(m K), which is left out of the shares of the heat above. Our own correction for the longest sound waves, which phono3py's mesh samples poorly, gives 9% of the conductivity. In grains of 100 nm, whose walls scatter every phonon, it is 1.61 W/(m K), or 93% as much. That includes 0.85 W/(m K) of tunnelling, which was calculated again with the walls' scattering added to the modes' widths. Of the heat in those grains, tunnelling aside, half is carried below 69 cm⁻¹ and nine tenths below 206, and the lowest three branches carry 69%. With tunnelling, the conductivity within such a grain is 1.60 W/(m K) along a, 1.60 along b and 1.64 along c. Tunnelling isn't calculated again for the mean values without four-phonon scattering and with one isotope of each element, but is held at 0.85 W/(m K).", "By the fitted force constants, the lowest optical mode at Γ is 105 cm⁻¹, moving the atoms mostly perpendicular to c, with 56% of its kinetic energy on Ca (28% on Ca2 and 17% on Ca3) and 43% on F (28% on F2 and 13% on F3); and the lowest mode of the waves that double the cell, at A, is 59 cm⁻¹, moving the atoms mostly perpendicular to c, with 55% of its kinetic energy on Ca (55% on Ca3) and 39% on F (29% on F3). A mode can be low because its atoms are heavy, so these shares needn't show which atom is held most loosely.", "At 600 K its phonons are strongly damped. Heat then also shifts their frequencies, which is left out, and can change the value by a third or more.", "A separate calculation of its harmonic spectrum, by frozen waves, found no imaginary mode at its own wavevectors."]}, "run_times": {"this_property": ["Drawing of randomly displaced supercells: 2 s on 4 vCPUs (AMD EPYC).", "r²SCAN single point, 60 runs: from 5 s (75 atoms, 4 k-points) to 36 s (125 atoms, 6 k-points) on 16 vCPUs (AMD EPYC), summing to 16 min.", "r²SCAN DFPT permittivity and Born charges with their ground state (25 atoms, 24 k-points, further k-points of its own for the field's response): 16 s on 16 vCPUs (AMD EPYC).", "phono3py and FourPhonon, phonon Boltzmann transport with three-phonon scattering and randomly sampled four-phonon processes, after a fit of force constants to given forces (25 atoms, 245 three-phonon q-points): 7.0 min on 16 vCPUs (AMD EPYC).", "Together these used 6.3 vCPU-hours."]}}